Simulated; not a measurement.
{"formula": "Ni", "space_group": "Fm-3m", "property": "sound speeds, the Debye temperature, and rough estimates of the thermal conductivity", "method": {"name": "Christoffel's equation for sound, starting from the crystal as relaxed in OFR2", "program": "VASP 6.6.1", "in_general": "The elastic constants, from strained cells in the ground state's own method, give the speeds and the Debye temperature. Cahill's model gives the conductivity of a glass, and Slack's formula a rough one for the crystal, with no scattering calculated and the anharmonicity guessed from Poisson's ratio. In our test on 51 measured crystals, with r²SCAN's elastic constants, Slack's was typically off by a factor of 2.6, either way. The ground state's own program gives the stresses. Our own scripts fit the elastic constants to them, and apply the published formulas."}, "values": {"longitudinal_sound_speed_of_a_polycrystal_in_km/s": null, "shear_sound_speed_of_a_polycrystal_in_km/s": null, "Debye_mean_of_the_sound_speeds_in_km/s": null, "highest_sound_speed_in_any_direction_in_km/s": null, "lowest_sound_speed_in_any_direction_in_km/s": null, "acoustic_impedance_of_a_polycrystal_in_MRayl": null, "Debye_temperature_from_the_elastic_constants_in_K": null, "least_lattice_thermal_conductivity_at_300_K_by_Cahill's_model_in_W/(m_K)": null, "lattice_thermal_conductivity_at_300_K_by_Slack's_formula_in_W/(m_K)": null}, "structure": {"cell": {"a": 3.466}, "sites": [["Ni", "4a", 0, 0, 0]], "relaxed_in": "OFR2", "starting_structure": "a measured one from the Crystallography Open Database"}, "notes_on_the_results": {"notes": ["Sound, from the elastic constants by VASP's OFR2: not settled. A strained cell lies 0.5 meV per atom higher than it would if its stress were linear in the strain, so the stresses give no reliable elastic constants. That can happen where a strain lets an open shell's orbitals or spins settle into another state, or where the crystal is near an instability."]}, "run_times": {"this_calculation": ["The learned potential PET-OMat, finite-difference Hessian to precondition DFT's relaxation, 3 runs (1 atom): 1 s each on 4 vCPUs (AMD EPYC), summing to 3 s.", "VASP, OFR2 relaxation in a fixed cell for the elastic constants, 2 runs (1 atom, 33×33×33 k-mesh, spin-polarised, 1 step): 3.4 to 3.9 min each on 32 vCPUs.", "VASP, OFR2 relaxation in a fixed cell for the elastic constants (1 atom, 33×33×33 k-mesh, spin-polarised, 1 step): 51 s on 16 vCPUs (Intel Xeon).", "Together these used 4.1 vCPU-hours."]}}